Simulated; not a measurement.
{"material": "amorphous SiO₂/largely crystalline HfO₂ with an oxide layer of 50% Ce and 50% Yb, at 3.6×10¹⁴ cations/cm²", "family": "thinner and thicker dipole layers between amorphous silica and largely crystalline hafnia", "design": {"dopant": "Ce", "codopant": "Yb", "share": 50, "cations": 4}, "added_cations_1e14_per_cm2": {"Ce": 1.81, "Yb": 1.81}, "method": "Learned potentials made this structure. NEP89 quenched the two films, and PET-MAD relaxed them, and then, with every mass set to 25 u, melted the middle of the stack at 5000 K, held it at 3200 K for 4.5 ps, cooled it to 1400 K in 9 ps and then to 100 K, and relaxed it. r²SCAN in VASP at 420 eV (PAW, Γ point, dipole correction) then relaxed it for up to 12 steps, towards 0.12 eV/Å. Atoms tagged 0 stayed where the potentials put them, and those tagged 2 moved as one body. A threshold shift is the vacuum step of a blank, which is the same stack with a layer of HfO₂, less this stack's. The learned potential is poor for open 4f shells, so it melted Lu in place of Yb, and only the DFT relaxation tells the two apart. There Yb is trivalent, with its 4f electrons held in the core, so their levels are left out of the gap. Our DFT code has no PAW file of Eu, Gd or Yb with 4f in the core, so VASP calculated these cells. The undoped ones are our DFT code's. The blank's layer has as many cations as this one. What HSE06 adds to the blank is taken from a blank with eight. No cell was tested for whether bonds still join the silica to the hafnia.", "check_against_measurements": "At this dose the method failed its check. With La, Al and Y, mean shifts from the blank were 0.165 V off, where predicting no shift gives 0.166, though the three came out in the measured order. From the stack with no layer, which wasn't the check's zero, they were 0.05 V off. The measured values were interpolated or scaled from other doses, and the other elements and quantities are unchecked at this one. No measured shift was compared for Ce. No measured shift was compared for Yb.", "limits": "There is no silicon channel, gate metal or fixed charge, and the layer was put at the interface by hand. The potentials have no explicit long-range electrostatics. PET-MAD's energies favour large dipoles more than r²SCAN's do, so it probably exaggerates differences between layers. The slab's free faces can set its gap. The melt's height is fixed by an assumed volume for each oxide, which the added thickness mostly repeats.", "note": "This is one small glass. Its step scatters from glass to glass by 0.6 to 1.2 V, depending on the layer, so only the mean of many is a prediction. A state's shares are of its weight inside VASP's PAW spheres, and another division would give other shares.", "zero_of_the_shifts": "The blank only adds HfO₂ to HfO₂, which should shift nothing, yet its vacuum step lies 0.21 ± 0.05 V from that of the stack with no layer, for an unknown cause. So the zero of these shifts is unsure by about that much, and those from the blank were mostly more negative than the measured ones.", "threshold_shift_of_all_cells_V": {"mean": -0.228, "standard_error": 0.074, "cells": 122, "mean_from_the_stack_with_no_layer": -0.015}, "r2SCAN": {"vacuum_step_hafnia_less_silica_eV": -0.807, "slab_gap_eV": 0.718, "highest_filled_state_shares": {"O": 0.89, "Si": 0.0, "Hf": 0.04, "Ce": 0.06, "Yb": 0.0}, "lowest_empty_state_shares": {"O": 0.01, "Si": 0.0, "Hf": 0.0, "Ce": 0.99, "Yb": 0.0}, "threshold_shift_V": -1.087, "largest_force_left_eV_per_angstrom": 1.248, "dopants": {"Ce": {"effective_coordination_number": 4.87, "oxygen_bond_angstrom": 2.265, "share_of_its_oxygens_on_Si": 0.55, "share_of_its_oxygens_on_Hf": 0.45}, "Yb": {"effective_coordination_number": 5.04, "oxygen_bond_angstrom": 2.174, "share_of_its_oxygens_on_Si": 0.3, "share_of_its_oxygens_on_Hf": 0.7}}, "Si_O_Si_bridges": 43, "oxygens_on_one_Si": 10, "O_O_bonds": 0}, "structure_from_the_learned_potentials": {"cell_angstrom": [10.5, 10.5, 28.0], "elements": "O O O Si O Si O Si O O O Si Si O Si O Si O O Si O O O Si Si O O O Si Si O Si O Si O Si O Si O Si O O Si O Si O O O O Si O O O O O O O O O O Si O Si O Si O O O O O Si O O O O O Hf O Hf Hf Hf Hf O O O O Hf O O Hf O O Hf O O Hf O O Hf O O O Hf O O O O Hf O Hf Hf O O O Hf O Hf O Hf O Hf O O Hf O O O O O O O O O O Hf Hf O Hf O Hf O O Hf O O O O Ce O O Yb O O Ce Yb", "tags": "00010110010111000001011011011100011010101001101101001010110000110101000111112111221121212222221222112111212122122211121211122221211211212212211211111111111", "positions_angstrom": [[5.747, 2.725, 7.652], [1.735, 3.892, 5.683], [0.318, 4.396, 7.83], [6.274, 3.056, 9.153], [6.294, 5.914, 7.512], [4.554, 4.942, 10.917], [3.262, 4.486, 11.78], [0.259, 4.372, 6.202], [9.318, 0.576, 5.422], [5.773, 5.288, 11.939], [5.131, 6.697, 5.416], [4.401, 2.203, 15.343], [0.654, 5.048, 9.259], [6.76, 1.825, 10.087], [8.843, 1.992, 6.082], [10.344, 5.91, 5.799], [7.461, 5.685, 8.614], [9.013, 8.357, 6.061], [1.593, 8.544, 7.786], [6.896, 8.806, 10.979], [6.5, 4.325, 5.461], [5.554, 8.599, 10.066], [9.518, 9.856, 12.174], [5.953, 2.95, 6.063], [1.503, 8.04, 9.289], [7.052, 7.641, 12.118], [3.918, 0.04, 8.648], [9.974, 5.403, 10.305], [10.038, 5.51, 11.964], [4.357, 7.756, 9.401], [9.634, 3.344, 5.592], [9.035, 6.769, 6.263], [1.346, 0.962, 8.454], [1.861, 3.664, 11.506], [7.149, 1.962, 12.807], [6.416, 5.857, 5.883], [0.414, 8.833, 10.161], [2.049, 9.017, 6.303], [1.382, 10.132, 13.964], [10.226, 0.905, 8.485], [7.225, 6.356, 10.035], [4.352, 7.884, 7.755], [3.193, 3.701, 6.411], [1.444, 6.452, 9.136], [7.155, 6.08, 11.657], [0.735, 9.336, 5.446], [2.946, 8.409, 10.018], [4.308, 6.238, 9.953], [9.304, 1.963, 7.651], [6.38, 1.267, 11.596], [8.743, 6.346, 7.836], [9.842, 10.011, 7.758], [8.421, 5.3, 12.278], [4.4, 3.028, 5.498], [8.228, 8.978, 10.058], [3.531, 5.275, 6.892], [5.024, 3.756, 9.919], [1.592, 3.925, 9.923], [7.236, 1.981, 5.747], [2.794, 10.474, 6.41], [9.833, 9.723, 6.158], [7.792, 6.409, 5.308], [9.581, 9.707, 10.616], [6.683, 10.178, 11.777], [3.943, 6.858, 6.518], [9.777, 0.72, 10.007], [7.516, 4.09, 8.931], [3.975, 10.323, 17.096], [2.828, 7.73, 5.705], [3.059, 2.506, 7.534], [2.815, 0.906, 7.763], [7.588, 5.086, 16.969], [3.981, 7.867, 17.059], [5.762, 0.151, 18.897], [9.309, 0.241, 18.532], [0.606, 7.97, 16.988], [0.504, 5.582, 22.262], [7.649, 2.575, 16.914], [4.011, 6.505, 18.554], [5.701, 9.186, 17.44], [2.255, 8.246, 21.157], [7.503, 5.582, 22.262], [2.845, 2.183, 14.813], [9.681, 1.838, 14.69], [7.504, 6.835, 20.678], [3.947, 5.014, 17.082], [9.253, 8.246, 21.16], [5.798, 2.717, 18.905], [7.502, 4.111, 20.874], [5.75, 2.995, 21.164], [0.502, 9.361, 20.874], [9.252, 4.434, 22.689], [7.505, 0.33, 22.268], [7.501, 1.584, 20.686], [9.251, 7.912, 18.982], [0.503, 0.329, 22.268], [5.758, 9.683, 22.689], [2.253, 4.432, 22.691], [2.3, 9.154, 17.428], [5.78, 5.473, 18.71], [7.506, 9.363, 20.87], [2.201, 5.451, 18.854], [7.522, 6.564, 18.528], [8.94, 9.611, 14.976], [5.748, 1.627, 22.64], [7.268, 10.472, 16.918], [2.252, 6.875, 22.629], [2.223, 4.02, 17.446], [5.753, 6.877, 22.631], [4.002, 5.582, 22.26], [1.047, 1.203, 15.026], [4.0, 4.109, 20.871], [9.251, 9.681, 22.692], [9.255, 1.625, 22.64], [0.53, 1.289, 18.531], [0.583, 2.629, 16.979], [7.507, 1.298, 18.509], [2.251, 1.622, 22.642], [0.457, 6.627, 18.523], [5.751, 4.436, 22.686], [5.833, 3.99, 17.196], [9.266, 5.409, 18.799], [5.397, 0.971, 15.005], [2.251, 2.992, 21.166], [0.503, 6.834, 20.676], [4.004, 6.835, 20.676], [2.256, 9.68, 22.687], [7.316, 7.892, 17.044], [9.256, 6.875, 22.634], [5.707, 7.972, 19.056], [2.243, 7.954, 19.043], [0.503, 1.582, 20.684], [2.219, 0.14, 18.886], [4.735, 1.292, 11.634], [9.251, 2.994, 21.165], [4.019, 1.219, 18.615], [4.0, 1.583, 20.684], [5.756, 8.246, 21.157], [0.894, 0.088, 16.728], [4.005, 0.329, 22.267], [4.008, 9.362, 20.873], [9.286, 2.735, 18.998], [9.288, 3.972, 17.385], [0.503, 4.109, 20.874], [2.281, 2.72, 19.009], [10.491, 6.868, 12.65], [2.017, 2.057, 11.648], [7.698, 1.073, 14.736], [5.362, 3.52, 15.273], [0.51, 5.123, 16.992], [10.329, 8.755, 13.641], [0.599, 4.285, 12.347], [3.994, 2.452, 17.008], [3.104, 0.439, 10.803], [9.141, 9.154, 17.049]]}, "structure_after_r2SCAN": {"cell_angstrom": [10.5, 10.5, 28.0], "elements": "O O O Si O Si O Si O O O Si Si O Si O Si O O Si O O O Si Si O O O Si Si O Si O Si O Si O Si O Si O O Si O Si O O O O Si O O O O O O O O O O Si O Si O Si O O O O O Si O O O O O Hf O Hf Hf Hf Hf O O O O Hf O O Hf O O Hf O O Hf O O Hf O O O Hf O O O O Hf O Hf Hf O O O Hf O Hf O Hf O Hf O O Hf O O O O O O O O O O Hf Hf O Hf O Hf O O Hf O O O O Ce O O Yb O O Ce Yb", "tags": "00010110010111000001011011011100011010101001101101001010110000110101000111112111221121212222221222112111212122122211121211122221211211212212211211111111111", "positions_angstrom": [[5.747, 2.725, 7.652], [1.735, 3.892, 5.683], [0.318, 4.396, 7.83], [6.317, 3.025, 9.128], [6.294, 5.914, 7.512], [4.631, 4.881, 10.936], [3.322, 4.513, 11.822], [0.259, 4.372, 6.202], [9.318, 0.576, 5.422], [5.856, 5.254, 11.952], [5.131, 6.697, 5.416], [5.457, 1.366, 14.634], [0.68, 4.993, 9.25], [6.915, 1.758, 9.929], [8.843, 1.992, 6.082], [10.344, 5.91, 5.799], [7.461, 5.685, 8.614], [9.013, 8.357, 6.061], [1.593, 8.544, 7.786], [6.917, 8.704, 10.913], [6.5, 4.325, 5.461], [5.565, 8.482, 10.033], [9.593, 9.669, 12.155], [5.953, 2.95, 6.063], [1.518, 8.034, 9.28], [7.092, 7.619, 12.127], [3.918, 0.04, 8.648], [9.945, 5.127, 10.264], [10.126, 5.254, 11.894], [4.355, 7.664, 9.386], [9.634, 3.344, 5.592], [9.035, 6.769, 6.263], [1.346, 0.962, 8.454], [2.007, 3.594, 11.434], [7.952, 1.738, 12.406], [6.416, 5.857, 5.883], [0.437, 8.817, 10.204], [2.049, 9.017, 6.303], [2.474, 9.954, 12.723], [10.226, 0.905, 8.485], [7.291, 6.343, 10.058], [4.352, 7.884, 7.755], [3.193, 3.701, 6.411], [1.331, 6.464, 9.164], [7.241, 6.05, 11.684], [0.735, 9.336, 5.446], [2.96, 8.306, 10.028], [4.373, 6.142, 9.921], [9.304, 1.963, 7.651], [6.749, 1.271, 11.495], [8.743, 6.346, 7.836], [9.842, 10.011, 7.758], [8.527, 5.297, 12.307], [4.4, 3.028, 5.498], [8.268, 8.877, 10.011], [3.531, 5.275, 6.892], [5.09, 3.661, 9.98], [1.751, 3.979, 9.879], [7.236, 1.981, 5.747], [2.794, 10.474, 6.41], [9.833, 9.723, 6.158], [7.792, 6.409, 5.308], [9.555, 9.681, 10.557], [6.657, 10.143, 11.541], [3.943, 6.858, 6.518], [9.731, 0.692, 10.001], [7.516, 4.09, 8.931], [5.278, 9.35, 16.368], [2.828, 7.73, 5.705], [3.059, 2.506, 7.534], [2.815, 0.906, 7.763], [8.817, 4.084, 16.19], [5.252, 6.9, 16.282], [7.053, -0.855, 18.147], [10.584, -0.758, 17.712], [1.882, 7.029, 16.28], [1.762, 4.545, 21.466], [8.756, 1.612, 16.197], [5.246, 5.523, 17.783], [6.972, 8.197, 16.679], [3.513, 7.21, 20.361], [8.761, 4.546, 21.466], [3.807, 1.417, 14.315], [10.715, 1.554, 14.33], [8.763, 5.798, 19.882], [5.168, 4.056, 16.341], [10.512, 7.209, 20.364], [7.024, 1.7, 18.157], [8.76, 3.074, 20.078], [7.009, 1.958, 20.368], [1.761, 8.324, 20.078], [10.51, 3.398, 21.893], [8.763, -0.706, 21.472], [8.76, 0.547, 19.89], [10.501, 6.895, 18.2], [1.762, -0.707, 21.472], [7.016, 8.646, 21.893], [3.512, 3.396, 21.895], [3.593, 8.18, 16.67], [7.034, 4.487, 17.927], [8.764, 8.327, 20.075], [3.438, 4.444, 18.114], [8.791, 5.56, 17.734], [10.799, 9.433, 14.432], [7.006, 0.59, 21.844], [8.486, 9.519, 16.096], [3.51, 5.838, 21.833], [3.467, 3.036, 16.696], [7.011, 5.841, 21.836], [5.26, 4.546, 21.464], [1.94, 0.492, 14.455], [5.258, 3.072, 20.076], [10.51, 8.645, 21.896], [10.513, 0.588, 21.844], [1.834, 0.279, 17.829], [1.854, 1.617, 16.284], [8.759, 0.285, 17.758], [3.509, 0.586, 21.846], [1.708, 5.609, 17.745], [7.009, 3.4, 21.89], [7.048, 3.027, 16.491], [10.523, 4.404, 17.947], [6.409, 0.115, 14.227], [3.509, 1.955, 20.371], [1.761, 5.797, 19.88], [5.262, 5.798, 19.88], [3.514, 8.644, 21.891], [8.609, 6.931, 16.252], [10.514, 5.839, 21.838], [6.975, 6.958, 18.269], [3.535, 6.927, 18.27], [1.761, 0.546, 19.889], [3.498, -0.891, 18.174], [5.181, 1.587, 11.77], [10.51, 1.958, 20.37], [5.293, 0.215, 17.865], [5.258, 0.547, 19.888], [7.014, 7.21, 20.362], [2.379, -0.842, 15.917], [5.264, -0.707, 21.471], [5.266, 8.326, 20.077], [10.513, 1.716, 18.181], [10.532, 2.955, 16.527], [1.762, 3.073, 20.078], [3.525, 1.683, 18.255], [10.846, 6.564, 12.388], [2.373, 2.02, 11.486], [8.716, 0.556, 14.099], [6.513, 2.62, 14.54], [1.781, 4.105, 16.219], [11.325, 8.562, 12.68], [0.636, 3.986, 12.267], [5.238, 1.517, 16.322], [3.601, 0.34, 11.065], [10.407, 8.189, 16.256]]}, "run_times": ["melt and quench of 2 cells with the learned potential PET-MAD, 64 runs (155 atoms): 1,972 to 4,486 s each on 4 vCPUs (AMD EPYC, Intel Xeon).", "r²SCAN relaxation in VASP, 128 runs (155 atoms): 1,279 to 12,850 s each on 16 vCPUs (AMD EPYC, Intel Xeon).", "HSE06 single point in VASP, 4 runs (155 atoms): 1,274 to 2,523 s each on 16 vCPUs (AMD EPYC, Intel Xeon)."]}